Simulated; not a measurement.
{"formula": "RuIr6Ga", "space_group": "P4/mmm", "property": "optical response and colour of a metal", "method": {"name": "r²SCAN", "program": "dft", "known_error": "In our tests on 21 metals, its reflectance near 633 nm missed the measured one by 4 percentage points in the median, but by 19 to 28 in copper, TiN and AuAl₂, and in an earlier test by 38 in VN."}, "notes": ["The spectrum is that of independent particles, without local fields or spin–orbit coupling. The free electrons' damping isn't calculated, but taken as 0.1 eV. The transitions between bands are smeared by 0.1 eV, and their lifetimes, which would smooth peaks and dips, are left out.", "A reflectance is a flat surface's at normal incidence, and the colour is that of its mirror reflection in daylight. They and ε are means over polarisations. The film is free-standing and has that mean ε, and the sunlight is AM1.5G. The sphere is far smaller than the wavelength, and a value for a range is a mean over photon energy.", "The lowest plasmon is taken as the first energy at which ε₁ rises through zero with an ε₂ under 2, or under 5 if that zero is sharp."], "values": {"unscreened_plasma_energy_of_free_electrons_eV": 5.58, "least_unscreened_plasma_energy_over_polarisations_eV": 4.4, "polarisation_of_plasmon_and_onset": "across c", "lowest_plasmon_eV": null, "interband_onset_eV": null, "reflectance_percent": {"450 nm": 71, "550 nm": 74, "633 nm": 73, "650 nm": 73}, "permittivity_at_633_nm": {"ε1": -17, "ε2": 48}, "interband_ε2": {"0.5 eV": 105, "0.75 eV": 70, "1 eV": 69, "1.25 eV": 72, "1.5 eV": 73, "2 eV": 47, "3 eV": 17, "5 eV": 8.9}, "plasmonic_quality_−ε1/ε2_at_633_nm": 0.34, "colour_CIELAB": {"L*": 89, "a*": -1, "b*": 2, "C*": 2}, "sunlight_absorbed_by_an_opaque_piece_percent": 27, "daylight_through_a_10_nm_film_percent": 8, "width_of_hyperbolic_range_eV": 0.0, "absorption_of_a_small_sphere_in_water_um2_per_um3": {"400 to 700 nm": 8.0, "700 to 1350 nm": 2.0}, "mean_interband_ε2_from_800_to_2500_nm": 75}, "structure": {"cell": {"a": 3.832, "c": 7.686}, "sites": [["Ru", "1a", 0, 0, 0], ["Ir", "1c", 0.5, 0.5, 0], ["Ir", "1d", 0.5, 0.5, 0.5], ["Ir", "4i", 0, 0.5, 0.2444], ["Ga", "1b", 0, 0, 0.5]], "relaxed_in": "r²SCAN", "starting_structure": "a calculated one from the Alexandria database"}, "ground_state": {"method": "r²SCAN", "program": "dft", "energy_above_hull_meV_per_atom": 32, "magnetic_order": "none"}, "notes_on_the_results": {"notes": ["The free electrons' plasma energy is 5.58 eV (6.1 across c and 4.4 along c). The plasmon is given for light polarised across c, where the crystal conducts best. That polarisation's ε₁ first rises through zero at 7.49 eV, but with an ε₂ of 4.2 that is too damped to count as a plasmon. With such a loss a zero counts only if its width is under a fifth of its energy, and this one's width is 2.25 eV. That polarisation has no plasmon up to 24 eV.", "For light polarised across c, the ε₂ of the transitions between bands is already over 1 at 0.3 eV, the lowest energy that is looked at, so no onset is given.", "The absorption of a small sphere of it in water has no strong, clear peak between 0.5 and 5 eV, but rises to 51 μm² per μm³ by 5 eV. The sphere's plasmon needs ε₁ near −3.5 and a small ε₂.", "From 0.69 eV to 1.54 eV, ε₁ is negative for one polarisation and positive for another, and that is the widest of several such stretches. But to count as hyperbolic it has to be larger in size than ε₂ in both, and no such range is 0.05 eV wide. Within that stretch it comes nearest at 0.78 eV, where ε is −21 + 84i across c and 14 + 61i along c."]}, "run_times": {"this_property": ["r²SCAN single point with independent-particle optics (8 atoms, 512 k-points, 139 bands, k·p interpolation between the k-points): 1.8 min on 4 vCPUs (AMD EPYC)."]}}